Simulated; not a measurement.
{"formula": "LiMgAsO4", "space_group": "Pnma", "property": "Seebeck coefficient against doping and temperature", "of": {"carriers": "holes"}, "method": {"name": "Boltzmann equation at a constant relaxation time, on HSE06's bands with spin–orbit coupling, as our own script fitted them to its levels and r²SCAN's", "program": "The DFT code and BoltzTraP2 26.3.1", "known_error": "In our only tests with gaps over 1 eV in r²SCAN, on three oxides and TiCoSb, whose gaps reach 2.2 eV, it fell short of all 14 measured coefficients, typically by a third. Our checks add no k-points between the lines that a note describes, so a value can occasionally be off by several times what they show, above all where many bands cross near an edge, as in a supercell."}, "notes": ["Each mass is that of one parabolic band with as many holes and the same conductivity or Seebeck coefficient.", "The values without an axis are for grains of all orientations side by side.", "While one sign of carrier conducts, the coefficient depends on how the relaxation time changes with energy, and not on its length. The second set of values has scattering in proportion to the density of states, which in doped crystals missed measurements by more, nearly always falling short, and sometimes had the wrong sign.", "Doping only moves the Fermi level in the static crystal's bands, which is crude at 10²¹ per cm³. Phonon drag and polarons are left out, and whether the crystal can be so doped or so heated isn't calculated.", "The remaining notes are on the crystal's structure and ground state.", "The gap in r²SCAN is typically 20 to 30% too narrow, by our tests."], "caution": "Some of these results are doubtful; see the notes after them.", "values": {"net_doping_per_cm3": [1e+18, 1e+19, 1e+20, 1e+21], "seebeck_coefficient_microvolt_per_K": {"300 K": [639, 441, 250, 99], "600 K": [742, 543, 347, 166], "900 K": [794, 596, 398, 207]}, "seebeck_coefficient_with_scattering_by_density_of_states_microvolt_per_K": {"300 K": [576, 379, 188, 37], "600 K": [670, 472, 276, 99], "900 K": [728, 530, 333, 146]}, "seebeck_coefficient_by_axis_microvolt_per_K": {"a": {"300 K": [629, 431, 239, 79], "600 K": [720, 522, 325, 143], "900 K": [778, 580, 382, 194]}, "b": {"300 K": [647, 450, 259, 112], "600 K": [756, 558, 362, 179], "900 K": [802, 604, 406, 212]}, "c": {"300 K": [626, 428, 235, 73], "600 K": [710, 512, 315, 130], "900 K": [776, 578, 381, 196]}}, "conductivity_over_relaxation_time_1e18_per_ohm_m_s": {"300 K": [0.0096, 0.096, 0.94, 7.9], "600 K": [0.0075, 0.075, 0.74, 6.5], "900 K": [0.0058, 0.058, 0.58, 5.2]}, "conductivity_over_relaxation_time_by_axis_1e18_per_ohm_m_s": {"a": {"300 K": [0.0085, 0.084, 0.82, 6.2], "600 K": [0.0058, 0.058, 0.56, 4.6], "900 K": [0.0041, 0.041, 0.4, 3.5]}, "b": {"300 K": [0.016, 0.16, 1.6, 15], "600 K": [0.014, 0.14, 1.4, 13], "900 K": [0.012, 0.12, 1.1, 11]}, "c": {"300 K": [0.0041, 0.041, 0.4, 2.9], "600 K": [0.0027, 0.027, 0.26, 2.0], "900 K": [0.0018, 0.018, 0.18, 1.5]}}, "fermi_level_below_the_valence_band_top_eV": {"300 K": [-0.13, -0.07, 0.0, 0.1], "600 K": [-0.32, -0.2, -0.08, 0.06], "900 K": [-0.54, -0.36, -0.18, 0.01]}, "conductivity_mass_in_electron_masses": {"300 K": [2.9, 2.9, 3.0, 3.6], "600 K": [3.7, 3.8, 3.8, 4.3], "900 K": [4.8, 4.8, 4.9, 5.4]}, "seebeck_mass_in_electron_masses": {"300 K": [3.1, 3.1, 3.1, 3.6], "600 K": [3.4, 3.4, 3.4, 3.5], "900 K": [3.4, 3.4, 3.4, 3.4]}, "highest_power_factor_over_relaxation_time_1e10_W_per_m_K2_s": {"300 K": 8.0, "600 K": 18, "900 K": 22}, "doping_at_that_power_factor_per_cm3": {"300 K": 6e+20, "600 K": 1e+21, "900 K": 1e+21}, "seebeck_coefficient_at_that_power_factor_microvolt_per_K": {"300 K": 127, "600 K": 166, "900 K": 207}, "gap_of_these_bands_eV": 5.79}, "structure": {"cell": {"a": 10.404, "b": 5.958, "c": 4.866}, "sites": [["Li", "4a", 0, 0, 0], ["Mg", "4c", 0.2257, 0.25, 0.4921], ["As", "4c", 0.4063, 0.25, 0.9325], ["O", "4c", 0.0555, 0.25, 0.7046], ["O", "4c", 0.4026, 0.25, 0.2766], ["O", "8d", 0.1701, 0.531, 0.2773]], "relaxed_in": "r²SCAN", "starting_structure": "a calculated one from the Materials Project"}, "ground_state": {"method": "r²SCAN", "program": "dft", "energy_above_hull_meV_per_atom": 3, "magnetic_order": "none"}, "notes_on_the_results": {"notes": ["The bands are r²SCAN's, corrected by a fit to HSE06's own levels at 38 k-points. Near the edges the fit misses a point that is left out of it by about 3 meV, on average.", "The bands have a gap of 5.79 eV, against a gap of 4.57 eV in r²SCAN with spin–orbit coupling.", "Within 0.3 eV of their top, the valence bands have maxima at Γ (one valley) and at Γ (one valley, 0.30 eV lower).", "The sums count the calculated bands' states within 1.2 eV of the band edges, with BoltzTraP2's limit on the Fermi function's argument (fd._FD_XMAX) set to 60. For the second set, our script finds the mean squared velocity at each energy in bins of 0.005 meV, on up to eight randomly shifted k-meshes.", "BoltzTraP2 interpolated the bands from 432 k-points that symmetry leaves distinct, and misses further points near the edges by about 1 meV. The crystal's lattice planes lie up to 10.4 Å apart, so each k-point near a band edge was put on a line of 16 across the zone, at right angles to those planes. As a check, the sums were repeated with lines of half as many, and with a Fourier series that is smoother from one line to the next, each time with other random shifts. That changes the given tables of Seebeck coefficients and conductivities by 5% or less, with a coefficient's size taken as at least 86 μV/K and at most 500.", "The highest power factor is sought among the dopings of 10¹⁷ to 10²¹ per cm³ that give the coefficient the carriers' own sign, and leave the Fermi level within 0.5 eV of the gap. At 600 and 900 K it is still rising at one of those limits."]}, "run_times": {"this_property": ["r²SCAN+SOC single point with band energies, 5 runs (28 atoms, 36 k-points): from 12 s (bands at 8 k-points) to 24 s (bands at 62 k-points) on 16 vCPUs (AMD EPYC), summing to 83 s.", "Gaussian-process model of a hybrid's correction to the bands, 3 runs: 1 to 2 s each on 4 vCPUs (Intel Xeon), summing to 5 s.", "HSE06+SOC single point with band energies, 5 runs (28 atoms, 18 k-points, bands at 6 k-points, light settings): 84 s to 3.7 min each on 32 vCPUs, summing to 11 min.", "r²SCAN+SOC single point with band energies, 5 runs (28 atoms, 36 k-points): from 40 s (bands at 69 k-points) to 5.1 min (bands at 68 k-points) on 16 vCPUs (Intel Xeon), summing to 13 min.", "BoltzTraP2, band interpolation and Boltzmann transport, 3 runs (28 atoms, 18 bands): from 17 s (234 irreducible k-points) to 22 s (432 irreducible k-points) on 4 vCPUs (AMD EPYC), summing to 57 s.", "BoltzTraP2, band interpolation and search for valleys (28 atoms, 18 bands, 97 irreducible k-points): 2 s on 4 vCPUs (AMD EPYC).", "Together these used 9.7 vCPU-hours."]}}